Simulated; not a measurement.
{"formula": "BaBeCl4", "space_group": "Pnna", "property": "band gap", "method": {"name": "HSE06, without phonons or spin–orbit coupling, but for the values that name the coupling", "program": "dft"}, "values": {"band_gap_eV": 6.88, "gap_type": "direct", "valence_top_at": "Γ", "conduction_bottom_at": "Γ", "least_direct_gap_eV": 6.88, "band_gap_with_spin_orbit_eV": 6.88}, "structure": {"cell": {"a": 6.908, "b": 9.678, "c": 9.265}, "sites": [["Ba", "4d", 0.1796, 0.25, 0.25], ["Be", "4c", 0.25, 0, 0.6818], ["Cl", "8e", 0.0162, 0.0382, 0.8111], ["Cl", "8e", 0.1812, 0.667, 0.9389]], "relaxed_in": "r²SCAN+rVV10", "starting_structure": "a guess, made by putting other elements into another crystal's structure, and relaxing or resizing it with learned potentials"}, "ground_state": {"method": "r²SCAN+rVV10", "program": "dft", "energy_above_hull_meV_per_atom": 6, "band_gap_eV": 5.94, "magnetic_order": "none"}, "notes_on_the_results": {"notes": ["Spin–orbit coupling doesn't change the gap in r²SCAN on this structure, and so is taken not to change HSE06's.", "The remaining notes are on the crystal's structure and ground state.", "The crystal lies 6 meV per atom above another structure of this formula, one built by analogy with a form of SrBeF₄, in space group P2_1/c."], "on_the_method": {"known_error": "In our tests on 19 halides to which it gave over 6 eV, HSE06 was 2 eV narrower than the measured gap on average."}}, "run_times": {"this_property": ["HSE06 single point with band energies (24 atoms, 12 k-points, bands at 6 k-points): 27 s on 16 vCPUs (Intel Xeon).", "r²SCAN single point (24 atoms, 16 k-points): 19 s on 4 vCPUs (Intel Xeon).", "r²SCAN single point (24 atoms, 72 k-points): 12 s on 16 vCPUs (Intel Xeon).", "r²SCAN single point with band energies (24 atoms, 16 k-points, bands at 54 k-points): 16 s on 16 vCPUs (Intel Xeon).", "r²SCAN single point with band energies (24 atoms, 16 k-points, bands at 4 k-points): 38 s on 4 vCPUs (Intel Xeon).", "r²SCAN+SOC single point with band energies (24 atoms, 16 k-points, with a search for the band edges over many further k-points): 37 s on 16 vCPUs (Intel Xeon).", "Together these used 28 vCPU-minutes.", "Of these, the runs added for a study of the band edges with spin–orbit coupling (methods run: r²SCAN, r²SCAN+SOC) used 21 vCPU-minutes.", "A calculation may also rest on runs that weren't added for it."]}}